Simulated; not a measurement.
{"formula": "Ta4SiC2As", "space_group": "P-6m2", "property": "plasma frequency and Fermi velocity", "method": {"name": "r²SCAN", "program": "The DFT code and BoltzTraP2 26.3.1", "known_error": "In our tests on 28 metals, its plasma frequencies missed the measured ones by 13% in the median and were mostly too high, most of all in the magnets Fe and FeSn, at 1.7 and 2.6 times the measured."}, "notes": ["BoltzTraP2 interpolated the bands from 176 irreducible k-points. The sums over the Fermi surface are at 300 K, without spin–orbit coupling. The plasma frequency is Drude's, unscreened. All electrons are taken to have one mean free path λ, which isn't calculated. Correlations that make electrons heavier are left out."], "structure": {"cell": {"a": 3.289, "c": 11.93}, "sites": [["Ta", "2g", 0, 0, 0.3449], ["Ta", "2h", "1/3", "2/3", 0.1527], ["Si", "1a", 0, 0, 0], ["C", "2i", "2/3", "1/3", 0.2494], ["As", "1d", "1/3", "2/3", 0.5]], "relaxed_in": "r²SCAN", "starting_structure": "a calculated one from the Open Quantum Materials Database"}, "values": {"plasma_frequency_eV": 4.26, "rms_fermi_velocity_1e5_m_per_s": 6.48, "resistivity_times_mean_free_path_1e-16_ohm_m2": 18.5, "lowest_plasma_frequency_eV": 4.09, "highest_plasma_frequency_eV": 4.58, "resistivity_times_mean_free_path_along_best_axis_1e-16_ohm_m2": 15.6, "resistivity_times_mean_free_path_along_worst_axis_1e-16_ohm_m2": 20.5}, "ground_state": {"method": "r²SCAN", "program": "dft", "energy_above_hull_meV_per_atom": 49, "magnetic_order": "none"}, "notes_on_the_results": {"notes": ["The plasma frequency is 4.09 eV in the ab plane and 4.58 along c, with a root mean square of 4.26. On their own k-mesh, these sums have 0.23 states per eV and atom at the Fermi level.", "The resistivity times λ is 20.5 × 10⁻¹⁶ Ω m² in the ab plane and 15.6 along c, with a harmonic mean of 18.5."]}, "run_times": {"this_property": ["r²SCAN single point with band energies, 2 runs (8 atoms, 576 k-points): 20 s (bands at 72 k-points) and 26 s (bands at 176 k-points) on 4 vCPUs (AMD EPYC).", "r²SCAN single point with band energies (8 atoms, 576 k-points, bands at 320 k-points): 15 s on 16 vCPUs (AMD EPYC).", "BoltzTraP2, band interpolation and Boltzmann transport, 2 runs (8 atoms, 5 bands): 8 s (72 irreducible k-points) and 8 s (176 irreducible k-points) on 4 vCPUs (Intel Xeon).", "Together these used 8.1 vCPU-minutes."]}}